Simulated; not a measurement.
{"formula": "SbI3", "space_group": "R-3", "property": "an insulator's gap by GW with its levels iterated, and r²SCAN's screening held", "method": {"name": "evGW₀, starting from the crystal as relaxed in r²SCAN+rVV10", "program": "VASP 6.6.1; our DFT code", "as_run": ["evGW₀, by VASP on top of our DFT code's G₀W₀, on the structure that r²SCAN+rVV10 relaxed in our DFT code, without spin–orbit coupling or phonons. The levels in G are iterated, while the orbitals and the screening stay r²SCAN's."], "by_quantity": ["band gap, least direct gap: evGW₀"], "in_general": "The quasiparticle levels are put back into the Green's function until they reproduce themselves, while the orbitals and the screening stay r²SCAN's. That suits s and p semiconductors, and fails where r²SCAN's bands are poor. Spin–orbit coupling and phonons are left out. On nine simple solids it missed measured gaps, with phonons' effect removed, by 0.1 eV on average and 0.4 at worst. Our DFT code calculates the first step and VASP the further cycles. Our own scripts extrapolate the first step in plane waves and k-points, add the cycles' change, and interpolate onto denser bands."}, "notes": ["evGW₀, by VASP on top of our DFT code's G₀W₀, on the structure that r²SCAN+rVV10 relaxed in our DFT code, without spin–orbit coupling or phonons. The levels in G are iterated, while the orbitals and the screening stay r²SCAN's.", "Spin–orbit coupling on I and Sb can narrow the gap by tenths of an eV or more where their p or d states form a band edge, above all a degenerate one."], "values": {"band_gap_by_evGW₀_in_eV": 3.12, "least_direct_gap_by_evGW₀_in_eV": 3.12}, "structure": {"cell": {"a": 7.423, "c": 20.701}, "sites": [["Sb", "6c", 0, 0, 0.1683], ["I", "18f", 0.0057, 0.3366, 0.919]], "relaxed_in": "r²SCAN+rVV10", "starting_structure": "a measured one from the Crystallography Open Database"}, "notes_on_the_results": {"notes": ["Band gap by evGW₀: 3.12 eV, direct, at the zone-boundary point k = (0, 0, 1.5). Other k-points, in another valley or along a flat band, lie so near an edge in energy that whether the gap is direct is too close to tell. Here k is in the reciprocal axes of the conventional cell.", "Between the two edge states r²SCAN gives a gap of 2.30 eV, one step of GW from it gives 3.00 and evGW₀ gives 3.12.", "One step keeps only the share Z of the correction, 0.76 at the top and 0.77 at the bottom, and iterating the levels restores part of the rest.", "Convergence: the first step is our DFT code's, extrapolated in its k-mesh and basis, with a remainder that is fitted to higher cutoffs in small cells. What the cycles add to it is VASP's, on 8 k-points with the screening cut off at 100 eV. The numerical error is about ±0.08 eV, its largest part from the first step's extrapolations."], "on_the_method": {"caveats": ["The numerical error is about ±0.08 eV, its largest part from the first step's extrapolations."], "uncertainty_of_the_calculation": {"band gap": "0.08 eV"}}}, "run_times": {"this_calculation": ["Our DFT code, G₀W₀@r²SCAN quasiparticle energies with their ground state, 3 runs (8 atoms): from 48 s (4 k-points, 814 bands, 100 eV screening cutoff) to 3.5 min (2×2×2 k-mesh, 814 bands, 100 eV screening cutoff) on 4 vCPUs (AMD EPYC), summing to 6.3 min.", "Our DFT code, G₀W₀@r²SCAN quasiparticle energies with their ground state, 2 runs (8 atoms): 2.2 min (16 k-points, 814 bands, 100 eV screening cutoff) and 2.5 min (4 k-points, 1,657 bands, 165 eV screening cutoff) on 16 vCPUs.", "Our DFT code, G₀W₀@r²SCAN quasiparticle energies with their ground state (8 atoms, 4 k-points, 3,206 bands, 260 eV screening cutoff): 4.9 min on 60 vCPUs (AMD EPYC).", "Our DFT code, r²SCAN+rVV10 single point with band energies (8 atoms, 3×3×3 k-mesh, bands at 2 k-points): 12 s on 4 vCPUs (AMD EPYC)."]}}